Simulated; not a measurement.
{"formula": "NaUO2F2", "space_group": "P2_1/c", "property": "effective masses", "method": {"name": "r²SCAN+U without spin–orbit coupling or phonons, as the bare bands' conductivity masses, averaged over each edge's carriers at 300 K", "program": "The DFT code and BoltzTraP2 26.3.1"}, "notes": ["A carrier's mass is the harmonic mean over directions.", "The distance to the next band is the least at one k-point, among the states within 0.1 eV of the edge.", "The moments are held in their order, which a real crystal may have lost at 300 K. Another order, even of nearly the same energy, can halve or double a heavy mass.", "Values are capped at 50 mₑ. A heavier mass is only rough, and the interpolation's noise can make it far too light.", "These masses can depend strongly on the U, and with the same U two codes differed by a quarter in one of our tests. Real carriers in such a crystal may hop as small polarons, which are left out.", "In reality an actinide's 5f bands are much changed by spin–orbit coupling and by correlation, which are left out, so the figures for any edge that is made of them are only a rough guide.", "Coordinates of k are in the reciprocal axes of the conventional cell.", "The remaining notes are on the crystal's structure and ground state.", "The ground state's moments on uranium are the spins alone, without the orbital moments that spin–orbit coupling brings. The real moments on uranium, and their order, may be quite different, or they may vanish.", "In our tests on UO₂, CeO₂ and CeF₃, the gap in r²SCAN+U was about 1 to 3 eV too narrow (against the measured gaps in Chen and Kaltsoyannis, J. Phys. Chem. C 126, 11426, 2022; Lukens et al., Chemical Science, 2023; and Itoh et al., Journal of Luminescence, 2009).", "With spin–orbit coupling a gap in r²SCAN+U is usually too narrow, so it needn't be nearer the real one than the gap without.", "r²SCAN+U can choose the wrong magnetic order, or give one to a crystal that really has none."], "caution": "Some of these results are doubtful; see the notes after them.", "structure": {"cell": {"a": 8.136, "b": 5.701, "c": 7.957, "beta": 100.6}, "sites": [["Na", "4e", 0.1625, 0.2365, 0.3525], ["U", "4e", 0.3334, 0.7405, 0.187], ["O", "4e", 0.3176, 0.6264, 0.9316], ["O", "4e", 0.4371, 0.0771, 0.7972], ["F", "4e", 0.0939, 0.5681, 0.1869], ["F", "4e", 0.1917, 0.0534, 0.0957]], "relaxed_in": "r²SCAN+U (U = 1 eV on uranium)", "starting_structure": "a guess, made by putting other elements into another crystal's structure, and relaxing or resizing it with learned potentials"}, "values": {"electron_mass_mₑ": 8.8, "electron_masses_by_direction_mₑ": {"along c": 3.0, "along b": "over 50", "normal to the bc plane": "over 50"}, "electron_density_of_states_mass_mₑ": 17, "effective_density_of_conduction_states_at_300_K_per_cm3": 1.7e+21, "conduction_bottom_at": "near k = (0.07, 0.17, −0.01)", "distance_to_the_next_conduction_band_of_its_spin_eV": 0.02, "hole_mass_mₑ": "over 50", "hole_masses_by_direction_mₑ": {"along c": "over 50", "along b": "over 50", "normal to the bc plane": "over 50"}, "hole_density_of_states_mass_mₑ": 39, "effective_density_of_valence_states_at_300_K_per_cm3": 6.1e+21, "valence_top_at": "Γ", "distance_to_the_next_valence_band_of_its_spin_eV": 0.0}, "ground_state": {"method": "r²SCAN+U", "program": "dft", "energy_above_hull_meV_per_atom": 7, "magnetic_order": "antiferromagnetic"}, "notes_on_the_results": {"notes": ["Electrons, whose edge lies at a point near k = (0.07, 0.17, −0.01): 3.04 mₑ along c, 100 along b and 1200 normal to the bc plane, with a harmonic mean of 8.84. Their density-of-states mass, with all bands and valleys, is 16.9 mₑ. At the edge's own wavevector, the next band of its spin lies 0.05 eV higher. Among the states within 0.1 eV of the edge, that vertical distance falls to about 0.02 eV.", "The valence band comes within 0.02 eV of its top at a point near k = (0.07, 0.17, −0.01) too.", "Holes, whose edge lies at Γ: 250 mₑ along c, 1200 along b and 63000 normal to the bc plane, with a harmonic mean of 620. Their band comes within 0.02 eV of that edge at a point near k = (0.07, 0.17, −0.01), where the gap counts as direct. Their density-of-states mass, with all bands and valleys, is 39.0 mₑ. At the edge's own wavevector, the next band of its spin lies 0.03 eV lower. Among the states within 0.1 eV of the edge, that vertical distance falls to zero.", "HSE06 puts the conduction bottom at Γ, so the electrons' masses may differ from these."], "on_the_method": {"known_error": "We have no test on magnets or on bands as narrow as its electrons' and holes', whose masses depend strongly on the functional and the U, and whose real carriers often hop as small polarons."}}, "run_times": {"this_property": ["r²SCAN+U single point with band energies, 6 runs (24 atoms, 120 k-points, spin-polarised): from 95 s (bands at 320 k-points) to 8.9 min (bands at 298 k-points) on 16 vCPUs, summing to 25 min.", "BoltzTraP2, band interpolation and Boltzmann transport (24 atoms, 30 bands, 402 irreducible k-points): 12 s on 4 vCPUs (AMD EPYC).", "Together these used 6.8 vCPU-hours."]}}